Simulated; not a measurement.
{"formula": "CuZn4", "space_group": "I4/m", "property": "plasma frequency and Fermi velocity", "method": {"name": "r²SCAN", "program": "The DFT code and BoltzTraP2 26.3.1", "known_error": "In our tests on 28 metals, its plasma frequencies missed the measured ones by 13% in the median and were mostly too high, most of all in the magnets Fe and FeSn, at 1.7 and 2.6 times the measured."}, "notes": ["BoltzTraP2 interpolated the bands from 1155 irreducible k-points. The sums over the Fermi surface are at 300 K, without spin–orbit coupling. The plasma frequency is Drude's, unscreened. All electrons are taken to have one mean free path λ, which isn't calculated. Correlations that make electrons heavier are left out."], "structure": {"cell": {"a": 5.943, "c": 3.763}, "sites": [["Cu", "2a", 0, 0, 0], ["Zn", "8h", 0.2028, 0.3988, 0]], "relaxed_in": "r²SCAN", "starting_structure": "a calculated one from the Alexandria database"}, "values": {"plasma_frequency_eV": 9.08, "rms_fermi_velocity_1e5_m_per_s": 12.8, "resistivity_times_mean_free_path_1e-16_ohm_m2": 8.27, "lowest_plasma_frequency_eV": 9.02, "highest_plasma_frequency_eV": 9.11, "resistivity_times_mean_free_path_along_best_axis_1e-16_ohm_m2": 8.23, "resistivity_times_mean_free_path_along_worst_axis_1e-16_ohm_m2": 8.34}, "ground_state": {"method": "r²SCAN", "program": "dft", "energy_above_hull_meV_per_atom": 46, "magnetic_order": "none"}, "notes_on_the_results": {"notes": ["The plasma frequency is 9.11 eV in the ab plane and 9.02 along c, with a root mean square of 9.08. On their own k-mesh, these sums have 0.26 states per eV and atom at the Fermi level.", "The resistivity times λ is 8.23 × 10⁻¹⁶ Ω m² in the ab plane and 8.34 along c, with a harmonic mean of 8.27."]}, "run_times": {"this_property": ["r²SCAN single point with band energies, 4 runs (5 atoms, 768 k-points): from 11 s (bands at 168 k-points) to 19 s (bands at 320 k-points) on 4 vCPUs (AMD EPYC), summing to 56 s.", "r²SCAN single point with band energies (5 atoms, 768 k-points, bands at 1,155 k-points): 9 s on 16 vCPUs (AMD EPYC).", "BoltzTraP2, band interpolation and Boltzmann transport, 3 runs (5 atoms): from 7 s (3 bands, 168 irreducible k-points) to 16 s (4 bands, 1,155 irreducible k-points) on 4 vCPUs (AMD EPYC), summing to 31 s.", "Together these used 8.2 vCPU-minutes."]}}